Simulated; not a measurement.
{"formula": "Au3PoO6", "space_group": "C2/m", "property": "effective masses", "method": {"name": "r²SCAN without spin–orbit coupling or phonons, as the bare bands' conductivity masses, averaged over each edge's carriers at 300 K", "program": "The DFT code and BoltzTraP2 26.3.1", "known_error": "We have no test on magnets, whose masses depend strongly on the functional."}, "notes": ["A carrier's mass is the harmonic mean over directions.", "The distance to the next band is the least at one k-point, among the states within 0.1 eV of the edge.", "The masses are averaged over magnetic domains.", "The moments are held in their order, which a real crystal may have lost at 300 K. Another order, even of nearly the same energy, can halve or double a heavy mass.", "The remaining notes are on the crystal's structure and ground state.", "Nearly all the compounds of Po from which the hull is built are copies of like elements' compounds, so a missing competing phase is likelier than usual.", "The ground state's two gaps alone don't show whether spin–orbit coupling has inverted the bands.", "Without spin–orbit coupling, the gap in r²SCAN of a compound of Pb, Bi or Po can be far wider than the real one, as it is in PbTe and Bi₂Te₃.", "With spin–orbit coupling a gap in r²SCAN is usually too narrow, unless the bands are inverted, so it needn't be nearer the real one than the gap without.", "r²SCAN can choose the wrong magnetic order, or give one to a crystal that really has none."], "caution": "Some of these results are doubtful; see the notes after them.", "values": {"electron_mass_mₑ": 0.6, "electron_masses_by_direction_mₑ": {"along b": 0.27, "at 20° from [101]": 0.87, "at 20° from [10−1]": 4.9}, "electron_density_of_states_mass_mₑ": 3.0, "effective_density_of_conduction_states_at_300_K_per_cm3": 1.3e+20, "distance_to_the_next_conduction_band_of_its_spin_eV": 0.12, "hole_mass_mₑ": 0.65, "hole_masses_by_direction_mₑ": {"along b": 0.32, "at 19° from [101]": 0.79, "at 21° from [10−1]": 4.9}, "hole_density_of_states_mass_mₑ": 3.9, "effective_density_of_valence_states_at_300_K_per_cm3": 1.9e+20, "distance_to_the_next_valence_band_of_its_spin_eV": 0.98}, "structure": {"cell": {"a": 9.598, "b": 6.894, "c": 4.495, "beta": 89.95}, "sites": [["Au", "2a", 0, 0, 0], ["Au", "4f", 0.25, 0.25, 0.5], ["Po", "2b", 0, 0.5, 0], ["O", "4i", 0.3386, 0, 0.3703], ["O", "8j", 0.1036, 0.2364, 0.1848]], "relaxed_in": "r²SCAN", "starting_structure": "a guess, made by putting other elements into another crystal's structure, with its cell estimated from like compounds, by learned potentials and a fit to DFT's volumes"}, "ground_state": {"method": "r²SCAN", "program": "dft", "energy_above_hull_meV_per_atom": 52, "magnetic_order": "antiferromagnetic"}, "notes_on_the_results": {"notes": ["Spin–orbit coupling, which is left out, takes much of r²SCAN's gap, so the real masses may be far from these, and even several times lighter.", "The gap of these bands, 0.21 eV, is well under HSE06's, 1.02, so a light band's mass is probably too light.", "The magnetic cell is twice as large as the crystal's primitive cell. That folds the bands, so the next band can be the same one, brought from another wavevector.", "A check of the slopes at some points suggests that the interpolation makes the electrons about 9% too heavy.", "A check of the slopes at some points suggests that the interpolation makes the holes about 12% too heavy.", "The remaining notes are on the crystal's structure and ground state.", "The crystal's relaxation moved far from the starting structure."]}, "run_times": {"this_property": ["r²SCAN single point with band energies, 6 runs (20 atoms, 360 k-points, spin-polarised): from 79 s (bands at 88 k-points) to 5.3 min (bands at 320 k-points) on 16 vCPUs, summing to 20 min.", "BoltzTraP2, band interpolation and Boltzmann transport (20 atoms, 8 bands, 622 irreducible k-points): 6 s on 4 vCPUs (AMD EPYC).", "Together these used 5.2 vCPU-hours."]}}